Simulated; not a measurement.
{"formula": "K2DyHoO4", "space_group": "P2/m", "property": "refractive index and optical absorption", "method": {"name": "r²SCAN by independent particles, moved to HSE06's gap, without excitons, local fields, phonons or spin–orbit coupling", "program": "our DFT code", "known_error": "We have no test with 4f electrons held in the core, and in our tests on 54 other crystals with direct gaps over 1.2 eV, it missed the refractive index measured below the gap by 3% on average."}, "notes": ["The 4f electrons of Dy and Ho are held in the core, so every transition from or to them is missing, and the real crystal can absorb light below these onsets.", "The remaining notes are on the crystal's structure and ground state.", "Dy and Ho are calculated as trivalent, with their 4f electrons held in the core, so those moments and levels are left out. Their PAW files are pslibrary's, regenerated with an added f projector that was set by agreement with VASP.", "The gap in r²SCAN is usually too narrow, but the 4f levels that are left out, above all Pr's and Tb's, can really lie inside a wide gap, and make the real one narrower still."], "structure": {"cell": {"a": 5.96, "b": 3.441, "c": 6.502, "beta": 107.79}, "sites": [["K", "1a", 0, 0, 0], ["K", "1e", 0.5, 0.5, 0], ["Dy", "1f", 0, 0.5, 0.5], ["Ho", "1g", 0.5, 0, 0.5], ["O", "2m", 0.23, 0, 0.686], ["O", "2n", 0.2728, 0.5, 0.3144]], "relaxed_in": "r²SCAN", "starting_structure": "a calculated one from the Alexandria database"}, "values": {"refractive_index_at_long_wavelengths": 1.8, "electronic_permittivity": 3.25, "refractive_index_at_589_nm": 1.83, "refractive_index_at_589_nm_by_polarisation": {"perpendicular to the ab plane": 1.78, "along a": 1.86, "along b": 1.86}, "birefringence_at_long_wavelengths": 0.071, "birefringence_at_589_nm": 0.076, "abbe_number": 43, "onset_of_direct_absorption_at_1_per_μm_eV": 5.77, "onset_above_band_gap_eV": 0.22, "onset_of_direct_absorption_at_10_per_μm_eV": 5.9, "direct_absorption_at_589_nm_per_μm": 0, "efficiency_of_an_ideal_solar_cell_0.5_μm_thick_by_direct_absorption_percent": 0.0}, "ground_state": {"method": "r²SCAN", "program": "our DFT code", "energy_above_hull_meV_per_atom": 0, "magnetic_order_without_4f_moments": "none"}, "notes_on_the_results": {"notes": ["Every transition is moved up by 1.05 eV, which makes the least direct gap 5.56 eV, as in HSE06. That is also its band gap, to within 0.02 eV.", "The transition across r²SCAN's least direct gap, at Γ, is forbidden or nearly so: its Kane energy 2|p|²/m is under 0.01 eV. The first transition at that point whose mean Kane energy is 1 eV or more lies 0.26 eV higher.", "Up to 13 eV, the mean ε₂, smoothed by 0.1 eV, has 5 peaks, of which the lowest in energy and the most prominent are 2.9 at 7.1 eV, 2.9 at 8.2 eV, 4.1 at 10.2 eV and 4.0 at 11.8 eV.", "The onsets share the error of HSE06's gap. In our tests on crystals other than halides to which it gave 4 to 6 eV, HSE06 missed 14 measured band gaps by 0.4 eV on average, nearly always too narrow, and 28 edges of absorption by as much, either way."]}, "run_times": {"this_property": ["Our DFT code, HSE06 single point with band energies (8 atoms, 48 k-points, bands at 5 k-points): 54 s on 16 vCPUs (Intel Xeon).", "Our DFT code, r²SCAN single point with independent-particle optics (8 atoms, 140 k-points, 70-point k-mesh for the optics, 69 bands, k·p interpolation between the k-points): 33 s on 4 vCPUs (Intel Xeon).", "Our DFT code, r²SCAN single point with independent-particle optics (8 atoms, 140 k-points, 1 k-point for the optics, 27 empty bands): 26 s on 4 vCPUs (Intel Xeon).", "Together these used 18 vCPU-minutes."]}}